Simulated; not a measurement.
{"formula": "ScFeGa", "space_group": "C2/m", "property": "magnetocrystalline anisotropy and orbital moments", "method": {"name": "r²SCAN with spin–orbit coupling, in the projected form, by second variation, summed by tetrahedra", "program": "dft", "known_error": "On 20 ferromagnetic metals in our tests, given their measured structures and orders, it had the measured easy direction for 16 and the anisotropy constant within a factor of two for 10, but another order can reverse its sign. r²SCAN has no unique form for spins that can tilt. On 60 random magnets with small cells, in the DFT code but with smearing, older PAW data and coarser k-meshes, the spin–orbit part in its multicollinear form, which we trust less, differed from the projected form's by a median of 21%, and had the other sign for 6. In the projected form, second variation came within 10% of self-consistent runs for 56 of the 58 of those that had both."}, "notes": ["These values belong to the calculated collinear order, which may well not be the real one, and another order would have others.", "The anisotropy field is 2K/M, the magnetic hardness is √(K/μ₀M²), and the bound on the energy product is for a coercivity as large as that field.", "The anisotropy is for 0 K, and includes the dipolar energy. We haven't tested the orbital moments against measurements.", "The remaining notes are on the crystal's structure and ground state.", "r²SCAN puts the magnetic metals Cr, Fe and Co too low in energy beside many of their compounds, so one that has been made can seem unstable, most of all where that element is among its competing phases.", "r²SCAN can give a metal moments that are too large, or that the real one lacks, and can choose the wrong order."], "caution": "The crystal's structure or ground state is in some doubt; see the notes after the results.", "values": {"anisotropy_constant_MJ_per_m3": 0.18, "anisotropy_energy_meV_per_magnetic_atom": 0.057, "easy_axis": "[0.05 0 1]", "hard_axis": "[1 0 0.93]", "direction_is_clear_of_the_k_point_error": true, "anisotropy_field_T": 1.1, "magnetic_hardness_parameter": 1.13, "bound_on_the_energy_product_kJ_per_m3": 36, "spin_magnetisation_T": 0.43, "orbital_moments_μB": {"spins along [0.05 0 1]": {"Sc": -0.006, "Fe": 0.052, "Ga": 0.0}, "spins along b": {"Sc": -0.008, "Fe": 0.052, "Ga": 0.002}}}, "structure": {"cell": {"a": 9.751, "b": 4.182, "c": 6.513, "beta": 131.27}, "sites": [["Sc", "4i", 0.0482, 0, 0.2941], ["Fe", "4i", 0.3478, 0, 0.9024], ["Ga", "4i", 0.3298, 0, 0.2777]], "relaxed_in": "r²SCAN", "starting_structure": "a guess, made by putting other elements into another crystal's structure, and relaxing or resizing it with learned potentials"}, "ground_state": {"method": "r²SCAN", "program": "dft", "energy_above_hull_meV_per_atom": 141, "magnetic_order": "ferromagnetic", "kind_of_order_is_decided_in_this_method": false}, "notes_on_the_results": {"notes": ["Spin–orbit coupling is added to the collinear state by second variation. In r²SCAN the spin moments within atomic spheres are Sc −0.33, Fe 2.53, Ga −0.04 μB. The magnetic atoms are taken to be those of Fe.", "The easiest direction is [0.05 0 1]. Spins along b cost 0.057 meV per magnetic atom more, and along [1 0 0.93], the hardest, 0.379. The barrier between the first two is K = 0.184 MJ/m³, to within about 0.011 from the k-points and how they are summed.", "In meV per magnetic atom, the energy along b less that along [0.05 0 1] is made of +0.056 from spin–orbit coupling in second variation with smearing, +0.001 from removing the smearing and +0.000 from the dipolar fields between the atoms (without a sample's shape). Half the change in each element's spin–orbit energy is Sc −0.003, Fe +0.043, Ga +0.016. That splits what two elements cause together equally between them, and would add up to the first part if second order were exact.", "Orbital moments are means over a site's atoms, projected on orthogonalised (Löwdin) atomic orbitals, in second variation, and positive where parallel to the atom's spin.", "The dipolar part is summed over the spin density of the run without spin–orbit coupling. It leaves out each atom's field on itself, taking an atom to be all the points that lie nearest to it.", "In its projected form, r²SCAN sees the spin density only along the direction that is being tested, so a tilt of the spins away from that direction has no exchange field.", "The finest k-mesh has 3,200 points. The directions' energies are summed on it by tetrahedra, which have no smearing but converge more slowly with the k-mesh. The density, the spin and orbital moments and the elements' shares have a Gaussian smearing of 0.1 eV. The PAW data and the cutoff, of 561 eV, are the defaults of the DFT code.", "The remaining notes are on the crystal's structure and ground state.", "Another structure of this formula, one built by analogy with a form of ScFeAl, in space group Amm2, lies 104 meV per atom below the crystal.", "The magnetic order is undecided, since the lowest states are too close to rank with confidence."]}, "run_times": {"this_property": ["r²SCAN single point (6 atoms, 400 k-points, spin-polarised): 26 s on 4 vCPUs (Intel Xeon).", "NumPy and SciPy, dipolar sum over the spin density: 2 s on 4 vCPUs (Intel Xeon).", "r²SCAN single point with force-theorem magnetic anisotropy, continued from the converged state (6 atoms, 400 k-points, 3,200-point k-mesh for the non-self-consistent bands, spin-polarised): 3.9 min on 4 vCPUs (Intel Xeon).", "Together these used 17 vCPU-minutes."]}}